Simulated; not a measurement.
{"film": "amorphous In–Zn oxide (In:Zn = 1:2)", "defect": "one F in place of an O", "series": "F atoms in place of O in amorphous In–Zn oxide (In:Zn = 1:2), from site to site", "method": "Plane-wave PAW DFT in our DFT code, at the one k-point (¼, ¼, ¼) and at the film's own fixed lattice. r²SCAN found the structures, with the middle of a smooth cutoff at 330 eV in the searches and then at 540 eV. HSE06, DD-PBE0 and HISS are single points at those structures, at 510 eV. DD-PBE0 has 1/ε∞ = 0.249 of exact exchange, by the film's calculated ε∞, and HISS is a double range-separated hybrid. An even number of electrons was relaxed without spin, and then tested for a lower magnetic state in r²SCAN, but not in the hybrids. \"HSE06, relaxed\" is no single point, but has each structure converged again in HSE06. At each charge DFT relaxed starting structures about the site. Where a first round of those gave a form of the wanted sort, with an even number of electrons, a learned potential proposed more. The lowest form of that sort was taken, which needn't be the lowest in the cell. Where hops were searched, it then settled, step by step, into any lower minimum that it reaches with its charge kept, either over less than 0.2 eV or, if that minimum is no hop away, by a way no higher than its lowest hop. The film wasn't annealed about it. At +1 it's the ion F⁻ at the chosen O's site, or within 2.5 Å of it. At −1, r²SCAN searched for a form that traps two further electrons on metals, of which one lies within 4.2 Å of that site or of the ion. Where there is none, or the level (+1/−1) lies over the conduction edge, it's a shallow donor as far as this search shows, and any such trap is at most metastable. Its starts had the ion at or beside its site, so that form and level are for an ion that has had no time to diffuse away. Parting into a neutral vacancy and a distant ion is often lower, and is estimated apart, where both were calculated. That adds the vacancy's formation energy to that of the added ion that is its cell's lowest in r²SCAN, with no interaction or barrier. Charge 0 wasn't searched, since all three traps of one electron that we tested gave it to the band in a larger cell. A formation energy has the Fermi level at the same method's conduction edge, counts F from ½F₂ and O from ½O₂ at rest, and has Kumagai and Oba's correction for a charge's images. A level (q/q′) is the Fermi level at which those charges' lowest forms tie. Unless they say otherwise, levels are counted from the same method's conduction edge in the perfect cell, with its atoms at rest, so a positive one is in the band. The valence edge is that cell's highest filled level, and a level under it means that the holes would rather be in the band. Two charges' forms may lie at different places, and what is calculated from both then includes the energy of that move. The edges are from a 2×2×2 mesh through Γ. Electrons that spread over more than a quarter of the atoms are the band's, and give no value. Atoms' charges and spins, lengths and harmonic wavenumbers are r²SCAN's, the last with all but the defect's own atoms held. A free energy adds the ideal gases, those atoms' modes and an O₂'s spin states, less the chosen O's three modes for each O of the film that those atoms include or replace, and no other change in the film's vibrations or edges. To see whether the glass itself had relaxed, each of r²SCAN's forms was undone and relaxed, which can miss a gain. A form one hop away wasn't, and may include one. It's the end of a hop that was recorded, and others may end lower. In, Ga and Zn count as bonded to O, F or N within 2.65, 2.35 and 2.5 Å, and to Cl within 0.35 more. Two anions are bonded within 2.1 Å, or 2.3 with Cl. A metal's count of O leaves out an added O₂. Its bond to O is broken or made if it passes that length by 0.15 Å on both sides. Coordinates are in Å from the middle of the defect's anions, or from the O that has most of a lone hole, as are a form's distances to the chosen site and to other forms. The film's change leaves out any atom that is added or taken out, with its bonds.", "film's_making": "The film is modelled by 7 cubic, periodic and stoichiometric cells of 156 atoms, with no surface and no hydrogen of their own. A learned potential cooled each from a melt, at 10 K/ps from 1,900 to 700 K, at no pressure. 1 more of this film's cells was dropped for beginning to crystallise. r²SCAN relaxed the cells to zero pressure, though a cube keeps a shear stress of about 1 GPa, and aged them: it put a vacancy (neutral, and +2) or a proton at each O, or a hydride beside each metal atom, relaxed, undid that and relaxed again, and kept any form that was over 0.04 eV lower with no O–O or metal–metal bond. A wider search can still find lower ones. A sputtered or ALD film isn't made so, and its structure may differ.", "known_errors": "At 30 sites of ten such defects in three compositions, r²SCAN's search was repeated with up to twice the starts and other random shakes. Of their 55 forms, 51 kept their energy within 0.05 eV. The other four differed by 0.3 to 0.5 eV (20 to 35% of r²SCAN's mean gap), two each way, so a search can miss a lower form. The two that fell were among the five traps beside F or Cl, so the level (+1/−1) may well be too high, there by 0.15 eV. In cells four times as large, relaxed again in r²SCAN at the lower cutoff and with no new search, 55 formation energies moved by 0.13 eV, and 39 levels by 0.12 (root mean squares; both about 9% of that gap). Those of charged added O, of two holes and of two trapped electrons moved by up to 0.5. At the same structures, 16 r²SCAN levels differed in VASP by 0.04 eV, and 47 formation energies by 0.08 (root mean squares; 3 and 6% of that gap). From each method's conduction edge, 27 two-electron levels of added O, and of N, F or Cl in an O's place, lay on average 0.60 eV higher in r²SCAN than in the RPA with G₀W₀'s edge, and 0.42 higher in HSE06 (20 and 14% of G₀W₀'s gap). DD-PBE0's and HISS's differed from the RPA's by 2 and 4% of it (root mean squares).", "lab_check": "No energy or level of this defect in an amorphous film was compared with a measurement, so those and their trends with composition are unchecked. In crystals, the enthalpies of making ZnF₂ and GaF₃ from their metals' oxides and F₂, with O₂ given off, were compared with measured ones, at 298 K and with r²SCAN's harmonic modes. HSE06's were 2.5% off (0.05 eV for each F; a root mean square), within our bar of 0.2 eV, r²SCAN's and DD-PBE0's 3%, and HISS's 6%. In crystalline In₂O₃ and ZnO, r²SCAN's search found no form that traps further electrons. That agrees with measured films of In₂O₃ and (Mg,Zn)O, in which F is a shallow donor, though most of their F gives no carrier. HSE06's gap of amorphous InGaZnO₄ is 21% under measured ones, and DD-PBE0's and HISS's are 8 to 9% over.", "cell": {"atoms": "In24 Zn48 O84", "side_Å": 12.44, "film's_density_g/cm³": 6.17}, "site": "cell 3, site 97 (In2Zn2), an O that was chosen at random, apart from its cell's others", "that_O_in_the_perfect_film": {"its_metals_(and_how_many_O_each_has)": "Zn at 2.02 Å (4 O), In at 2.09 Å (5 O), In at 2.13 Å (6 O), Zn at 2.22 Å (5 O)", "Bader_charge_e": -1.27, "electron's_potential_energy_over_the_mean_at_O_eV": -0.42, "atoms_within_3.5_Å_of_it_xyz": "O 0.00 0.00 0.00; Zn -0.07 -0.65 1.91; In 2.08 -0.22 -0.09; In -0.82 1.93 -0.35; Zn -0.76 -0.72 -1.96; O -2.00 0.82 -1.82; O 1.79 -1.37 1.77; O -0.24 -2.56 -1.28; O -1.00 0.79 2.92; O 1.50 2.40 -1.50; O 0.18 2.99 1.17; O -2.76 1.80 0.60; O 2.54 -2.12 -0.86; Zn -3.39 0.28 -0.46"}, "cell's_gap_eV": {"r²SCAN": 0.9, "HSE06": 1.99, "DD-PBE0": 2.67, "HISS": 2.89, "HSE06, relaxed": 2.07}, "calculated_static_permittivity_in_the_correction": 14.1, "charges": [{"charge": "+1", "starting_structures": "26", "it_is": "a fluoride ion", "its_anions": [{"atom": "F", "its_metals_(and_how_many_O_each_has)": "Zn at 2.15 Å (3 O), In at 2.18 Å (4 O), In at 2.21 Å (5 O)", "Bader_charge_e": -0.8}], "from_the_chosen_site_Å": 0.19, "film's_change": {"furthest_move": "In by 0.26 Å"}, "atoms_within_3.5_Å_xyz": "F 0.00 0.00 0.00; Zn -0.14 -0.75 2.02; In 2.14 -0.39 -0.09; In -0.93 1.94 -0.52; Zn -0.96 -0.84 -2.29; O 1.61 -1.46 1.68; O -2.03 0.72 -1.89; O -0.42 -2.53 -1.38; O 1.27 2.31 -1.59; O 0.04 2.90 1.06; O -1.13 0.69 2.82; O -2.85 1.73 0.48; O 2.98 1.38 0.81; O 2.38 -2.27 -0.89", "its_own_atoms'_wavenumbers_cm⁻¹": [377, 236, 202], "of_which_the_images'_correction_in_r²SCAN_eV": 0.12, "to_add_for_a_free_energy_eV": {"against": "1 bar of F₂ and 0.2 bar of O₂", "100 °C": -0.06, "250 °C": -0.09, "400 °C": -0.12}}, {"charge": "−1", "starting_structures": "43, of which 30 shared their charge with a band, or had no bond to hold it", "it_is": "a fluoride ion, with two electrons trapped near it", "its_anions": [{"atom": "F", "its_metals_(and_how_many_O_each_has)": "Zn at 1.98 Å (3 O), Zn at 2.26 Å (4 O), Zn at 2.39 Å (4 O)", "Bader_charge_e": -0.81}], "trapped_electrons": {"of_the_highest_filled_level": "In with 4 O has 19% (and gains 0.68 e), In with 5 O has 11% (and gains 0.38 e)", "closest_of_those_metals": "In–In at 2.99 Å, against 3.62 in the perfect film"}, "from_the_chosen_site_Å": 2.17, "film's_change": {"furthest_move": "In by 0.42 Å"}, "atoms_within_3.5_Å_xyz": "F 0.00 0.00 0.00; Zn 1.36 0.57 1.33; Zn 0.61 -2.13 -0.43; Zn -1.63 1.44 -0.99; O 1.35 -1.12 -2.04; O -2.40 0.87 0.86; O -0.56 -2.46 1.10; In -2.43 -1.22 1.23; Zn 0.80 0.59 -2.86; O 0.59 2.12 2.29; O -1.04 3.08 -0.04; O -0.37 2.09 -2.47; O 1.43 -0.48 3.01; O 3.21 0.09 1.06; In 0.92 3.16 -1.05", "its_own_atoms'_wavenumbers_cm⁻¹": [311, 233, 173], "trapped_electrons'_Kohn–Sham_level_from_the_conduction_edge_eV": {"r²SCAN": -0.27, "HSE06": -0.88, "DD-PBE0": -1.52, "HISS": -1.41, "HSE06, relaxed": -0.94}, "of_which_the_images'_correction_in_r²SCAN_eV": 0.09, "to_add_for_a_free_energy_eV": {"against": "1 bar of F₂ and 0.2 bar of O₂", "100 °C": -0.08}}], "between_the_charges'_forms_in_r²SCAN_Å": {"+1 and −1": 2.3}, "stablest_of_these_charges_at_the_conduction_edge,_before_any_hop": {"r²SCAN": "+1", "HSE06": "+1", "HISS": "−1", "HSE06, relaxed": "+1"}, "notes": ["At charge −1 the ion lies 2.2 Å from its site, so that form may be better seen as an added ion near a neutral vacancy.", "At charge −1, in r²SCAN, the highest filled level lies over the conduction edge or within 0.3 eV of it, so in a larger cell the band may take its electrons.", "In r²SCAN, HSE06 and relaxed HSE06 it's a shallow donor here, unless the ion can leave its site behind, and this form at −1 is at most metastable."], "note_on_the_runs": "A run of rough relaxations has up to four, with the time of all and the steps of the longest.", "run_times": ["rough r²SCAN relaxations of a search, in our DFT code, 29 runs (156 atoms): 87 to 1,639 s each on 4 vCPUs (AMD EPYC, Intel Xeon).", "relaxations with a learned potential, and not DFT (156 atoms): 5 s on one shared H100.", "r²SCAN relaxation and single point, in our DFT code, 3 runs (156 atoms): 125 to 213 s each on 8 vCPUs (AMD EPYC).", "single points in HSE06, DD-PBE0, HISS, with the search for lower states, in our DFT code, 2 runs (156 atoms): 36 to 38 s each on one H100.", "HSE06 relaxation and single point, in our DFT code, 2 runs (156 atoms): 24 to 25 s each on one H100.", "r²SCAN force constants by finite differences, in our DFT code, 3 runs (156 atoms): 216 to 379 s each on 8 vCPUs (AMD EPYC, Intel Xeon).", "the molecule F₂ in each method, with its modes, in our DFT code (2 atoms): 186 s on 8 vCPUs (AMD EPYC).", "the molecule O₂ in each method, in our DFT code (2 atoms): 65 s on one H200.", "rough r²SCAN relaxations of a search, in our DFT code (156 atoms): 36 s on 8 vCPUs (AMD EPYC).", "single points in HSE06, DD-PBE0, HISS, with the search for lower states, in our DFT code (156 atoms): 35 s on one H200.", "HSE06 relaxation and single point, in our DFT code (156 atoms): 18 s on one H200.", "single points in r²SCAN, HSE06, DD-PBE0, HISS, with the search for lower states, in our DFT code (156 atoms): 93 s on one H200.", "single points in HSE06, with the search for lower states, in our DFT code (156 atoms): 37 s on one H200."]}